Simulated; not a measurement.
{"formula": "Gd2Re3B6", "space_group": "C2/c", "property": "surface energy and work function", "of": {"face": "(0 0 1)", "termination": "half a plane of Re, with Gd at 0.55 Å beneath it as cut"}, "method": {"name": "r²SCAN on a slab", "program": "dft", "known_error": "In our r²SCAN tests on four faces of Fe and Ni, work functions were 0.25 to 1.0 eV too low, and Fe's mean surface energy matched measurement; other magnets' are untested."}, "notes": ["The slab was started in the crystal's magnetic order, and no other was tried at the face.", "The surface stress is rough: in our test on one face of a metal, it went from 0.8 to 1.9 N/m with the mesh and the thickness.", "The moments are sizes, for each element's outermost atoms, however deep those lie. Each is within a sphere whose radius is about 0.4 of its atom's shortest bond, so a change in that bond at the face changes the value by that alone.", "The cut leaves half of one plane on each side, and a face that ends in a whole plane can have very different values.", "The cut breaks 22.6 Gd–B (2.69 to 2.76 Å), 17.0 Gd–Re (3.15 to 3.39 Å), 17.0 Re–B (2.24 to 2.35 Å), 5.7 Gd–Gd (3.32 to 3.82 Å) and 5.7 Re–Re (2.76 to 2.98 Å) bonds per nm², for the two new faces together.", "The slab is bare and stoichiometric. A learned potential (PET-OMat, with Tb for Gd) chose its cut and starting positions, from which r²SCAN relaxed it. A reconstruction may have been missed, and no other thickness was tried.", "The values leave out spin–orbit coupling.", "The remaining notes are on the crystal's structure and ground state.", "r²SCAN can choose the wrong magnetic order in a metal."], "caution": "The crystal's structure or ground state is in some doubt; see the notes after the results.", "structure": {"cell": {"a": 6.779, "b": 10.438, "c": 7.507, "beta": 91.06}, "sites": [["Gd", "8f", 0.229, 0.1728, 0.1761], ["Re", "4e", 0, 0.9131, 0.25], ["Re", "8f", 0.1014, 0.4086, 0.4114], ["B", "8f", 0.1039, 0.0462, 0.4655], ["B", "8f", 0.1271, 0.2138, 0.5207], ["B", "8f", 0.1995, 0.4517, 0.1307]], "relaxed_in": "r²SCAN", "starting_structure": "a calculated one from the Open Quantum Materials Database", "slab": {"atoms": 88, "thickness_A": 15.0, "surface_cell": {"a": 6.78, "b": 10.44, "gamma": 90.0}}}, "values": {"surface_energy_J_per_m2": 2.65, "work_function_eV": 3.32, "tensile_surface_stress_averaged_over_directions_N_per_m": 1.6, "outer_atoms_move_out_from_slab_middle_A": {"Re": -0.3}, "moment_within_spheres_of_topmost_atoms_μB": {"Gd": 7.07}, "their_moment_within_spheres_in_the_crystal_μB": {"Gd": 6.98}}, "ground_state": {"method": "r²SCAN", "program": "dft", "energy_above_hull_meV_per_atom": 0, "magnetic_order": "ferromagnetic", "kind_of_order_is_decided_in_this_method": false}, "notes_on_the_results": {"notes": ["Another cut of this face gives 2.71 J/m², as the mean of its two sides.", "Another cut of this face gives 2.68 J/m², as the mean of its two sides.", "The remaining notes are on the crystal's structure and ground state.", "The magnetic order is undecided, since the lowest states are too close to rank with confidence."]}, "run_times": {"this_property": ["The learned potential PET-OMat, first guess at the structure, which DFT may not use (22 atoms): 8 s on 4 vCPUs (Intel Xeon).", "The learned potential PET-OMat, screening and relaxations of candidate slabs, 4 runs: from 72 s (at most 155 atoms, 2 faces) to 3.4 min (at most 96 atoms, 13 faces) on 16 vCPUs, summing to 8.0 min.", "r²SCAN relaxation in a fixed cell, 5 runs (spin-polarised, cell with vacuum): from 4.3 min (44 atoms, 30 k-points, 7 steps) to 12 min (88 atoms, 24 k-points, 6 steps) on 16 vCPUs, summing to 37 min.", "r²SCAN single point, 10 runs (spin-polarised): from 84 s (44 atoms, 72 k-points, cell with vacuum) to 15 min (88 atoms, 45 k-points, cell with vacuum) on 16 vCPUs, summing to 70 min.", "Together these used 31 vCPU-hours.", "These runs were for 5 cuts of its faces together."]}}